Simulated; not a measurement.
{"fragment": "MoI4", "formula": "MoI4", "covered_by": "NH*, 12 in the cell, or 10.7 a nm²", "face": "Mo(110)", "about": "Part of a network of reactions for the thermal atomic layer deposition of Mo on itself. The slab was cut from the crystal at rev-vdW-DF2's lattice (a = 3.149 Å), and is 6.7 Å thick, with its lowest 50% of atoms held. In rev-vdW-DF2's tests of this slab with Cl, CO and an adatom, a finer k-mesh than the energies' moved an energy of adsorption by up to 0.03 eV (1.5%), a wider cell (where the site was the same) by 0.02 eV (0.8%), and more held layers by 0.02 eV (0.9%), where the percentages are of those energies' mean size. ", "method": "Plane-wave PAW DFT in our DFT code. rev-vdW-DF2 made the structures and vibrations, from starts that learned potentials proposed, and r²SCAN+rVV10, optB88-vdW and RPBE are single points on those structures. optB88-vdW is close kin to rev-vdW-DF2, so their agreement shows little. RPBE has no dispersion, so it binds large fragments too weakly, to the slab and to each other. A star marks what is adsorbed. Energies are electronic, with no zero-point energy unless they say so. PET-MAD ran with D3 dispersion. The slab is Mo64, with its lowest 32 atoms held, in a cell of 1.12 nm² by 27.5 Å, with a dipole correction. Its k-mesh is 2×2 shifted for structures and 3×3 for energies, which are extrapolated from a Gaussian smearing of 0.2 eV. Each energy had a search for lower electronic states. rev-vdW-DF2's also tested for a magnet, and the other methods have spin only where it found one. In a bond or a structure the slab's atoms are marked (s) and the layer's (l), and z is from the slab's highest atom under the layer alone. Atoms count as bonded within 1.22 times the sum of their covalent radii plus 0.1 Å, and hollows of different stacking aren't told apart. Wavenumbers are with the slab held still, so by the reduced mass the stretch of a bond to one of its atoms is too low, by up to about half where that atom is much the lighter. The layer is held still too, so the stretch of a heavy atom's bond to one of its light atoms can be several times too low. The layer's copies are spectators, and whatever the equation names is added to them. Every structure has that same count, which stay whole on the slab but are arranged anew, and its energy is taken against the layer alone, as its own search arranged it, which needn't be the lowest way. What is added can squeeze the spectators into the rest of a small cell, which can cost more than on a wide face at this coverage. Only a metal atom that is added, bare or in a complex, may bond to spectators, and not if one of its ligands is their like. Any other bond to one counts as another species, and so as another step. Whether such a layer would form, or last at a process's temperature, isn't tested here.", "the_layer_alone_in_rev-vdW-DF2": {"copies_by_their_bonds": {"N to 3 Mo": 8, "N to 4 Mo": 4}}, "known_errors": ["Against 9 binding energies of H, O and small molecules on Ru, Rh and Ir, derived from measurements, the mean absolute error was 0.33 eV (29% of the mean size) in rev-vdW-DF2, 0.49 (43%) in r²SCAN+rVV10, 0.33 (29%) in optB88-vdW and 0.29 (25%) in RPBE. In rev-vdW-DF2, all of them were too strong. RPBE's error is mostly that of NH₃ and two alkanes, which it binds too weakly or not at all. In rev-vdW-DF2, 7 differences between them of over 0.2 eV (0.61 on average) were 25% off, and 100% had the right sign. So rev-vdW-DF2 missed our pass mark (0.2 eV and 25%, with differences under 50% off and 85% right in sign). Trends between faces are barely tested. No measured case had a halogen, a precursor or a large ligand, or was on Mo or a compound.", "In all 26 whole reactions that were checked against tabulated enthalpies (of metal halides, carbonyls and RuO₄), all four methods put the way from the gaseous precursor to the film too far uphill, by a mean 1.6 to 1.9 eV a molecule (47% to 57% of the mean size). Their spread doesn't show this error, and how it's shared among the steps is unknown.", "That check is of clean faces. Among spectators only two values were checked, water's binding among O on Ru and CO's barrier to burning among O on Rh (with 0.44 of a layer, against the measured 0.5), and the mean absolute error was 0.18 eV (20% of the mean size) in rev-vdW-DF2, 0.33 (37%) in r²SCAN+rVV10, 0.18 (21%) in optB88-vdW and 0.27 (30%) in RPBE. These are too few for a pass.", "A lower arrangement may exist. A fragment that is no step's reactant has seldom had such a start.", "Of 161 random states and tops on covered faces, a search twice as long from another seed found one lower by over 0.1 eV for 29 (18%), by 1.12 eV at most, and only a higher one for 25. It found one for 1 of the 2 that had none.", "In 14 random cases with no spin in the narrower cells, VASP's r²SCAN+rVV10 gave the saddles' heights over their two ends within 0.008 eV of this program's on average (1.0% of their mean size), and 0.04 eV at worst."], "search": "The learned potential PET-MAD relaxed 56 starts, and then 32 changes to the lowest. The starts brought the free molecule down onto the layer or into a hole in it, so a lower form may lie behind a barrier. Some were set aside, as it broke up (1 start). Another learned potential relaxed the lowest again. DFT relaxed 6 of the proposed structures.", "reaction": "MoI4(g) → MoI4*", "its_energy_eV": {"covered": {"rev-vdW-DF2": -2.91, "r²SCAN+rVV10": -2.96, "optB88-vdW": -2.72, "RPBE": -0.22, "range": "2.74 eV, 124% of their mean size (0.24 eV without RPBE)", "signs": "agree"}}, "entrance": "PET-MAD pressed the molecule through the layer onto the slab and lifted it off in several ways, and DFT relaxed only the highest point of the lowest one or two, with the height of its centre held and springs that keep its bonds from stretching far, which can raise it. A point whose layer then moved by over 0.8 Å is passed over, so the easiest way in may be lower. It lay 4.0 Å from the slab, and at -1.04 eV against the free molecule in rev-vdW-DF2. So no clear barrier over the gas was seen, but the potential may hide one further in.", "in_rev-vdW-DF2": {"bonded": "Mo to 4 Mo; I to 2 Mo; I to 3 Mo; Mo to a spectator's N", "bonds_to_the_slab_Å": {"Mo1–Mo(s)": [2.62, 2.97, 3.0, 3.12], "I2–Mo(s)": [2.8, 3.0], "I5–Mo(s)": [2.92, 3.15, 3.24]}, "own_bonds_Å": {"Mo1–I2": 2.73, "Mo1–I3": 2.85, "Mo1–I4": 2.94, "Mo1–I5": 2.87}, "bader_charge_e": -0.7, "bader_charges_e": {"Mo1": 0.84, "I2": -0.3, "I3": -0.48, "I4": -0.5, "I5": -0.26}, "work_function_eV": {"the_layer_alone": 2.9, "with_it": 4.91}, "wavenumbers_cm-1": "37 44 47 67 69 82 95 96 97 110 117 125 161 197 247", "to_the_nearest_spectators_Å": ["Mo1–N(l) 2.04", "I3–H(l) 2.58", "I4–H(l) 2.87"], "structure_Å": "Mo1 0.00 0.00 2.13; I2 -2.08 -1.72 2.51; I3 1.29 -1.64 4.07; I4 -1.19 1.50 4.36; I5 2.25 1.73 2.60; Mo(s) 1.72 -1.48 -0.02; Mo(s) 0.80 0.94 -0.19; Mo(s) -0.91 -1.84 -0.03; Mo(s) -1.85 0.85 -0.07; Mo(s) -3.71 -1.85 -0.01; Mo(s) 2.55 3.44 -0.03; Mo(s) 3.50 0.93 0.09; N(l) -0.51 1.76 1.24; H(l) 0.77 -3.10 2.01; H(l) -3.12 1.70 2.23"}, "notes": ["On the clean face it relaxed to MoI2* + 2 I*."], "run_times": ["a search for a fragment's layers with the learned potential PET-MAD (100 atoms): 1,037 s on 16 vCPUs (AMD EPYC).", "anneals by molecular dynamics, and relaxations with a learned potential, and not DFT (88 atoms): 86 s on one shared H100.", "relaxations with a learned potential, and not DFT, 2 runs (88 to 93 atoms): 1 to 2 s each on one shared H100.", "rev-vdW-DF2 relaxation of a slab in our DFT code, 11 runs (88 to 93 atoms): 40 to 584 s each on 16 vCPUs (AMD EPYC, Intel Xeon).", "rev-vdW-DF2 single point on a slab in our DFT code, with a search for lower electronic states, 5 runs (88 to 93 atoms): 24 to 1,429 s each on 16 vCPUs (AMD EPYC, Intel Xeon).", "a search for a fragment's poses with the learned potential PET-MAD (69 atoms): 410 s on 16 vCPUs (AMD EPYC).", "a search for a fragment's poses among spectators with the learned potential PET-MAD (93 atoms): 713 s on 16 vCPUs (AMD EPYC).", "r²SCAN+rVV10 single point on a slab in our DFT code, with a search for lower electronic states, 3 runs (88 to 93 atoms): 205 to 759 s each on 16 vCPUs (AMD EPYC, Intel Xeon).", "optB88-vdW single point on a slab in our DFT code, with a search for lower electronic states, 3 runs (88 to 93 atoms): 51 to 386 s each on 16 vCPUs (AMD EPYC, Intel Xeon).", "RPBE single point on a slab in our DFT code, with a search for lower electronic states, 3 runs (88 to 93 atoms): 45 to 368 s each on 16 vCPUs (AMD EPYC, Intel Xeon).", "rev-vdW-DF2 force constants of an adsorbate by finite differences in our DFT code (93 atoms): 910 s on 16 vCPUs (Intel Xeon).", "rev-vdW-DF2 relaxation with a molecule's height held in our DFT code, with the learned potential PET-MAD choosing the steps (93 atoms): 477 s on 16 vCPUs (Intel Xeon)."]}